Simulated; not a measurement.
{"formula": "K2Pa(PO4)2", "space_group": "P-3", "property": "magnetic ground state among collinear orders", "method": {"name": "r²SCAN", "program": "dft", "known_error": "On compounds of Ce, Yb and the actinides in our tests, it told rightly whether a magnet has a net moment or is an antiferromagnet in 29 of 41, and gave moments to 30 of 43 that have no magnetic order. Its competing phases and elements may have used any of our builds. Put on one zero, their energies agreed within 0.13 meV per atom in nine of ten, but about one magnetic run in fifty ended in another state."}, "notes": ["The moments are spins alone, and a site's is that within a sphere whose radius is about 0.4 of its atom's shortest bond.", "The values with spin–orbit coupling rest on a further run, with no atom moved and the spins started along c. All the others leave it out.", "Few compounds of Pa have been made, so a missing competing phase is likelier than usual.", "A partly filled 5f shell has several states in r²SCAN, and a calculation can end in one that is up to 0.1 eV per atom above the lowest, with another gap and another ranking of the magnetic orders.", "The moments on protactinium are the spins alone, without the orbital moment, which opposes the spin and is usually as large or larger. The real moments on protactinium, and their order, may be quite different, or they may vanish.", "r²SCAN puts the filled 5f levels of protactinium too high and the empty ones too low, so the real gap may be much wider than r²SCAN's, as it was by 1.5 to 2 eV in our tests of three dioxides.", "With spin–orbit coupling a gap in r²SCAN is usually too narrow, so it needn't be nearer the real one than the gap without."], "caution": "Some of these results are doubtful; see the notes after them.", "values": {"magnetic_order": "ferromagnetic", "kind_of_order_is_decided_in_this_method": false, "net_moment_μB_per_formula_unit": 1.0, "magnetisation_T": 0.052, "site_moments_μB": {"Pa": 0.82}, "with_spin_orbit": {"sizes_of_spin_moments_μB": {"Pa": 0.77}, "net_spin_moment_μB_per_formula_unit": 0.95}, "without_it_on_the_same_k_points": {"sizes_of_spin_moments_μB": {"Pa": 0.82}, "net_spin_moment_μB_per_formula_unit": 1.0}, "list_of_orders": [{"order": "spins opposed in none of the Pa–Pa pairs at 5.26 Å and all at 9.38 Å", "energy_meV_per_magnetic_atom": 0.0}, {"order": "parallel spins", "energy_meV_per_magnetic_atom": 0}, {"order": "spins opposed in 2/3 of the Pa–Pa pairs at 5.26 Å and all at 9.38 Å", "energy_meV_per_magnetic_atom": 0.1}, {"order": "spins opposed in 2/3 of the Pa–Pa pairs at 5.26 Å and none at 9.38 Å", "energy_meV_per_magnetic_atom": 0.1}]}, "structure": {"cell": {"a": 5.259, "c": 9.381}, "sites": [["K", "2d", "1/3", "2/3", 0.3551], ["Pa", "1a", 0, 0, 0], ["P", "2d", "1/3", "2/3", 0.7947], ["O", "2d", "1/3", "2/3", 0.6338], ["O", "6g", 0.0738, 0.3767, 0.8535]], "relaxed_in": "r²SCAN", "starting_structure": "a guess, made by putting other elements into another crystal's structure, and relaxing or resizing it with learned potentials"}, "ground_state": {"method": "r²SCAN", "program": "dft", "energy_above_hull_meV_per_atom": 0}, "notes_on_the_results": {"notes": ["By their coarse meshes of k-points, the list's energies can be several meV off.", "The lowest orders that were compared lie within 1 meV per magnetic atom of each other, so in this method the crystal would order only below about 10 K, if at all, unless other pairs of spins couple more strongly.", "The magnetic order is undecided, since the lowest states are too close to rank with confidence. One of them has opposed spins and no net moment, and the values are for another.", "This is the lowest state found from five collinear starts. The list's distances and energies, per Pa, are from rougher runs with fewer k-points, on the structure relaxed from parallel spins. With the full k-points, and relaxed only where that promised a gain, the best other state lies within 0.1 meV per Pa of it. The list leaves out the state without moments, which lies at +603."]}}